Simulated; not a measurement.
{"formula": "Cs2AgBiBr6", "space_group": "Fm-3m", "property": "a U for most anions' p and metals' d shells, and the gap", "method": {"name": "ACBN0, starting from the crystal as relaxed in r²SCAN+rVV10", "program": "Octopus 16.4; Quantum ESPRESSO 7.5", "run_in": "PBEsol+U by ACBN0", "as_run": ["Octopus calculated a U, less its J, for each shell below, from its own orbitals and occupations by ACBN0, self-consistently in PBEsol, without spin or spin–orbit coupling and with no atom moved."], "by_quantity": ["band gap: PBEsol with ACBN0's U's"], "in_general": "ACBN0 gives most anions' p shells and most metals' filled or filling d shells a U, from their Hartree–Fock energy, self-consistently in PBEsol without spin–orbit coupling. Its orbitals aren't orthogonalised, which can change gaps by 1 eV. A magnet starts from its ground state's order, and its orbitals' states aren't searched. On 67 crystals, four magnetic, our tests missed measured gaps by 0.5 eV on average, and by up to 2.4. Octopus calculates the U's and the bands, and Quantum ESPRESSO checks the gap with the same U's. Our own scripts read the gaps from them."}, "notes": ["Octopus calculated a U, less its J, for each shell below, from its own orbitals and occupations by ACBN0, self-consistently in PBEsol, without spin or spin–orbit coupling and with no atom moved.", "Hubbard U: Ag 4d 3.24, Bi 5d 15.60 and Br 4p 3.99 eV. No other shell gets one. A state counts towards a U by its share on that shell, so the U is smaller, often by half, where the shell's band mixes with another.", "The band edges were sought on the k-mesh, and at the ground state's own edges and nearest valleys."], "structure": {"cell": {"a": 11.236}, "sites": [["Cs", "8c", 0.25, 0.25, 0.25], ["Ag", "4a", 0, 0, 0], ["Bi", "4b", 0.5, 0.5, 0.5], ["Br", "24e", 0.2472, 0, 0]], "relaxed_in": "r²SCAN+rVV10", "starting_structure": "a calculated one from the Materials Project"}, "values": {"band_gap_by_ACBN0_in_eV": 1.92, "mean_U_of_the_most_electronegative_anion's_p_shell_by_ACBN0_in_eV": 4.0}, "notes_on_the_results": {"notes": ["Band gap: those U's give 1.92 eV (Quantum ESPRESSO, which checks it, gives 1.93 eV). It is indirect, and the least direct one is 3.03 eV. In plain PBEsol, on the same structure, the gap is 1.09 eV."]}, "run_times": {"this_calculation": ["Octopus, PBEsol ACBN0 self-consistent DFT+U ground state with a second run without U (10 atoms, 2×2×2 k-mesh, 48×48×48 real-space grid): 14 min on 16 vCPUs (AMD EPYC)."]}}